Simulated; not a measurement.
{"formula": "Ba2InAl", "space_group": "Imm2", "property": "orbital make-up of the electronic states", "method": {"name": "r²SCAN, with Löwdin's projections of the states", "program": "our DFT code", "known_error": "In our tests on 61 crystals, our DFT code and VASP agreed within 0.05 eV on a centre and 1 point on a share nine times in ten, but another choice of orbitals often changes a share by 10 to 60% of itself, and typically moves a centre by 0.1 eV, or by 0.3 for an early metal's d and 0.7 for a metal's p."}, "notes": ["Our DFT code projects the states on free atoms' orbitals, made orthogonal by Löwdin's method, and our own script averages over energy, so counts and shares are approximate.", "A shell's centre is the mean energy of the middle 80% of its filled states, over all its element's atoms, and its marks are the means around their 10% and 90% points. Its count includes its share of the bonds, so a formally empty shell has one too.", "Energies are from the Fermi level, and states are counted down to −17 eV. A shell may have gaps between its marks, so its centre is a mean and needn't be a level. Weight in a distant band can pull a mark far out, and the centre too.", "Densities of states are of both spins, and are converged to about 5%, except beside narrow peaks and in dips. Those at the Fermi level are averaged over about 0.1 eV, so beside a steep edge they take in its tail.", "The rest of the states lies in shells that aren't named, such as most elements' outer s, or in no orbital, as between the atoms. Most metals' empty p shells aren't projected on, so their neighbours' counts and shares take in part of that weight.", "The empty d shell of Ba is projected on for the shares, and not for the counts.", "The d shell of Ba is wide enough to take in part of the neighbours' states, so its weight at the Fermi level can be too high.", "These states are calculated without spin–orbit coupling, which would split Ba 5p and In 5p."], "values": {"filled_shells": {"Ba 5p": {"electrons_per_atom": 6.0, "centre_eV": -14.3, "lower_mark_eV": -14.9, "upper_mark_eV": -13.8}, "In 5s": {"electrons_per_atom": 1.3, "centre_eV": -5.33, "lower_mark_eV": -6.7, "upper_mark_eV": -2.4}, "In 5p": {"electrons_per_atom": 2.9, "centre_eV": -1.53, "lower_mark_eV": -5.3, "upper_mark_eV": -0.3}, "Al 3p": {"electrons_per_atom": 2.8, "centre_eV": -1.48, "lower_mark_eV": -5.8, "upper_mark_eV": -0.2}}, "states_at_the_fermi_level_per_eV_per_atom": 0.66, "mean_states_per_eV_per_atom_in_ranges_from_the_fermi_level": {"−1.5 to 0 eV": 0.81, "−0.3 to 0 eV": 0.8, "0 to 0.3 eV": 0.66, "0 to 1.5 eV": 0.53}, "shares_at_the_fermi_level_percent": {"Ba 5d": 49, "Al 3p": 24, "In 5p": 20, "In 5s": 1, "the rest": 7}, "states_at_the_fermi_level_per_eV_per_atom_of_its_element": {"Ba 5d": 0.65, "In 5s": 0.02, "In 5p": 0.52, "Al 3p": 0.63}}, "structure": {"cell": {"a": 4.539, "b": 5.838, "c": 10.716}, "sites": [["Ba", "2a", 0, 0, 0], ["Ba", "2b", 0, 0.5, 0.1849], ["In", "2a", 0, 0, 0.4107], ["Al", "2b", 0, 0.5, 0.7707]], "relaxed_in": "r²SCAN", "starting_structure": "a calculated one from the Alexandria database"}, "ground_state": {"method": "r²SCAN", "program": "our DFT code", "energy_above_hull_meV_per_atom": 69, "magnetic_order": "none"}, "notes_on_the_results": {"notes": ["Within 1.5 eV of the Fermi level the density of states, per eV and atom and averaged over about 0.1 eV, is highest (1.36) at −1.10 eV. It stays above half of that from −1.73 to −0.93 eV, which reaches beyond those 1.5 eV. Within 1.5 eV of the Fermi level it is lowest (0.37) at +1.10 eV."]}, "run_times": {"this_property": ["Our DFT code, r²SCAN single point with density of states, 2 runs (4 atoms, 9×9×9 k-mesh, 16×16×16 k-mesh for the density of states): 39 to 54 s each on 16 vCPUs (Intel Xeon).", "Of these, the runs added for the analysis of the shells (methods run: r²SCAN) used 14 vCPU-minutes.", "Of these, the runs added for the analysis of the Fermi level (methods run: r²SCAN) used 10 vCPU-minutes.", "A calculation may also rest on runs that weren't added for it."]}}